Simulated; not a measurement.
{"material": "amorphous Si₈₄Al₁₆ oxynitride with 62% N", "family": "silicate glasses and oxynitrides", "design": {"base": "Si", "second": "Al", "second_percent": 16, "third": null, "third_percent": 0, "fourth": null, "fourth_percent": 0, "nitrogen": 62}, "nominal_atomic_percent": {"Al": 6.49, "N": 36.85, "O": 22.59, "Si": 34.07}, "method": "One cell of this glass, which learned potentials quenched from the melt and DFT then relaxed. One cell's values scatter about the glass's. Springs kept the hot anions from pairing. So fast a quench leaves more disorder than a real glass has, and the composition may really crystallise or unmix. VASP then calculated the cells in r²SCAN+rVV10 at one k-point, without spin. A cell counts as relaxed if no force is over 0.15 eV/Å. A learned potential proposes how the ions follow a strain or a field, and directions in which it slides are pinned. That can leave one cell's modulus a fifth too high. The moduli are Voigt's averages, an upper bound. Neighbours are counted within 1.32 times the cation's usual distance to its three nearest anions, and their means are over the cations. The mean bond length averages each kind of bond's median. The formation energy is from the elements' crystals and molecules, whose runs had their own cutoff and k-meshes, with no correction. The electrons' responses are plain r²SCAN's. The spectrum is of independent electrons on a finer mesh, with the empty bands raised by HSE06's shift. Tauc's line is fitted where α is 30,000 to 200,000 per cm, and no gap is given where it ends well below the cells' lowest transitions. The index is at 633 nm, from ε∞ in a finite field, with that spectrum's dispersion.", "check_against_measurements": {"summary": "Against measurements on dense films and bulk glasses of oxides and oxynitrides, this method's mean error, and its root-mean-square error in a change, were: density 1% low and 5% (45 cases); Young's modulus 18% low and 21% (29 cases); index 1% high and 3% (34 cases); dielectric constant κ 3% low and 37% (76 cases); Tauc gap 13% low and 23% (31 cases, and 1 with no value). Over amorphous materials of all sorts, they were 1% high and 2% for 50 bond lengths, and 1% high and 13% for 53 coordination numbers. No formation energy or thermal conductivity was compared.", "properties": {"density": {"bar": "met", "least_change_taken_as_resolved": "12%"}, "Young's modulus": {"bar": "missed, with an error in a change of 21% (23% among films), against a bar of 11% and 64% for predicting no change", "least_change_taken_as_resolved": "26%"}, "refractive index": {"bar": "missed, with an error in a change of 4.1% among films, against a bar of 3.5% and 19% for predicting no change", "least_change_taken_as_resolved": "7%"}, "dielectric constant κ": {"bar": "missed, with an error in a change of 37% (45% among films), against a bar of 15% and 90% for predicting no change", "least_change_taken_as_resolved": "57%"}, "Tauc gap": {"bar": "missed, with an error in a change of 23%, against a bar of 9% and 39% for predicting no change", "least_change_taken_as_resolved": "26%"}, "mean bond length": {"bar": "missed, with an error in a change of 2.7% among films, against a bar of 2% and 22% for predicting no change", "least_change_taken_as_resolved": "4%"}, "mean coordination number": {"bar": "missed, with an error in a change of 13% (15% among films), against a bar of 10% and 69% for predicting no change", "least_change_taken_as_resolved": "17%"}}}, "atoms_in_the_cell": {"Al": 7, "N": 37, "O": 23, "Si": 34}, "density_g_per_cm3": 2.841, "youngs_modulus_gpa": 173.318, "mean_coordination": 4.024, "mean_bond_length_angstrom": 1.735, "formation_energy_ev_per_atom": -1.738, "static_dielectric_constant": 7.192, "refractive_index": 1.841, "tauc_gap_ev": 5.12, "bulk_modulus_gpa": 123.601, "shear_modulus_gpa": 68.435, "electronic_dielectric_constant": 3.312, "hse06_gap_between_levels_at_gamma_ev": 4.061, "failures": [], "structure_from_the_learned_potential": {"cubic_cell_side_angstrom": 10.602, "positions_angstrom": {"Al": [[0.474, 1.559, 7.188], [4.513, 3.324, 0.574], [8.582, 3.076, 1.208], [9.31, 4.193, 8.621], [2.101, 5.345, 10.265], [4.855, 7.709, 5.954], [1.807, 9.08, 5.934]], "N": [[5.975, 4.347, 0.92], [5.781, 10.114, 0.47], [7.295, 1.854, 1.707], [3.885, 2.516, 2.15], [3.351, 3.989, 9.913], [1.129, 8.685, 1.416], [4.434, 5.734, 2.603], [9.732, 2.379, 8.456], [4.194, 10.409, 2.608], [7.186, 5.493, 3.457], [2.319, 6.731, 9.054], [7.913, 0.585, 9.805], [7.172, 8.587, 9.208], [0.401, 4.381, 9.79], [1.668, 1.952, 8.916], [5.236, 9.27, 5.059], [8.202, 2.975, 4.193], [10.284, 2.405, 0.802], [2.422, 4.552, 7.261], [4.062, 2.142, 7.667], [8.268, 9.258, 4.864], [3.887, 1.281, 4.851], [8.424, 4.323, 10.255], [8.934, 6.586, 5.35], [9.762, 7.222, 2.951], [8.957, 10.298, 7.712], [9.757, 1.239, 5.862], [7.283, 6.479, 1.218], [3.018, 4.062, 4.474], [6.451, 7.195, 6.893], [10.602, 8.962, 5.565], [1.86, 6.099, 1.339], [1.751, 2.303, 6.178], [3.081, 7.831, 6.921], [8.974, 5.47, 7.488], [0.036, 4.099, 5.452], [5.755, 3.165, 3.948]], "O": [[6.99, 1.981, 7.724], [10.071, 6.593, 0.444], [2.753, 9.611, 9.15], [6.402, 5.861, 9.225], [6.443, 8.876, 2.762], [4.145, 8.026, 1.408], [3.296, 0.847, 0.183], [1.699, 0.911, 2.184], [5.389, 10.587, 8.386], [10.555, 2.208, 3.445], [6.944, 4.706, 6.032], [9.535, 9.016, 10.323], [0.698, 0.14, 10.261], [2.609, 6.861, 3.701], [9.325, 4.679, 1.936], [6.731, 0.587, 4.047], [4.57, 6.127, 5.321], [0.854, 6.425, 6.495], [2.148, 0.022, 6.871], [5.661, 2.037, 10.039], [9.888, 0.038, 1.864], [4.832, 8.124, 9.074], [2.625, 9.464, 4.503]], "Si": [[3.079, 1.336, 6.359], [9.373, 10.145, 5.953], [9.772, 2.615, 4.797], [5.513, 1.618, 8.383], [3.254, 0.993, 1.818], [2.207, 6.261, 7.409], [3.653, 5.637, 4.131], [5.779, 9.502, 9.511], [9.894, 5.021, 0.347], [0.49, 7.206, 1.646], [0.028, 9.671, 0.752], [2.177, 0.424, 9.709], [4.082, 2.768, 3.859], [6.718, 0.987, 0.369], [9.49, 8.014, 4.568], [3.186, 6.851, 2.112], [6.348, 7.297, 8.528], [8.386, 1.268, 8.276], [7.004, 4.177, 4.528], [2.948, 3.285, 8.431], [10.083, 5.593, 6.157], [7.697, 6.098, 6.461], [6.038, 5.536, 2.16], [8.512, 9.611, 9.263], [0.292, 2.593, 9.836], [5.147, 9.262, 1.833], [3.141, 8.138, 8.646], [3.997, 10.231, 4.298], [6.966, 2.015, 3.406], [1.804, 3.869, 5.722], [0.173, 1.383, 2.101], [7.018, 5.285, 0.003], [6.72, 9.578, 4.244], [8.462, 6.148, 2.481]]}}, "structure_relaxed_by_dft": {"cubic_cell_side_angstrom": 10.587, "positions_angstrom": {"Al": [[0.478, 1.538, 7.188], [4.502, 3.308, 0.559], [8.589, 3.068, 1.228], [9.303, 4.18, 8.614], [2.091, 5.327, 10.244], [4.844, 7.705, 5.951], [1.796, 9.069, 5.926]], "N": [[5.936, 4.361, 0.907], [5.767, 10.101, 0.466], [7.282, 1.861, 1.701], [3.884, 2.51, 2.139], [3.346, 3.987, 9.891], [1.142, 8.666, 1.381], [4.44, 5.748, 2.631], [9.722, 2.367, 8.452], [4.195, 10.391, 2.603], [7.177, 5.496, 3.462], [2.301, 6.715, 9.034], [7.9, 0.58, 9.784], [7.155, 8.57, 9.201], [0.401, 4.368, 9.775], [1.68, 1.956, 8.904], [5.229, 9.267, 5.063], [8.188, 2.976, 4.188], [10.288, 2.405, 0.82], [2.418, 4.546, 7.244], [4.057, 2.142, 7.641], [8.26, 9.252, 4.845], [3.866, 1.288, 4.83], [8.417, 4.31, 10.249], [8.919, 6.59, 5.345], [9.769, 7.212, 2.95], [8.953, 10.273, 7.702], [9.724, 1.248, 5.872], [7.284, 6.46, 1.218], [3.002, 4.06, 4.464], [6.446, 7.198, 6.876], [10.585, 8.958, 5.551], [1.862, 6.088, 1.33], [1.733, 2.299, 6.164], [3.075, 7.828, 6.91], [8.971, 5.469, 7.486], [0.026, 4.096, 5.448], [5.743, 3.172, 3.943]], "O": [[6.98, 1.966, 7.696], [10.058, 6.578, 0.436], [2.747, 9.593, 9.145], [6.406, 5.843, 9.197], [6.431, 8.851, 2.764], [4.144, 8.004, 1.395], [3.292, 0.848, 0.18], [1.703, 0.892, 2.203], [5.372, 10.563, 8.363], [10.542, 2.201, 3.452], [6.937, 4.694, 6.039], [9.521, 8.993, 10.309], [0.688, 0.155, 10.241], [2.59, 6.851, 3.699], [9.323, 4.676, 1.948], [6.706, 0.594, 4.04], [4.535, 6.114, 5.355], [0.868, 6.416, 6.455], [2.137, 0.026, 6.862], [5.652, 2.036, 10.012], [9.873, 0.03, 1.872], [4.816, 8.097, 9.061], [2.621, 9.446, 4.501]], "Si": [[3.068, 1.342, 6.338], [9.355, 10.131, 5.944], [9.755, 2.615, 4.799], [5.502, 1.611, 8.356], [3.253, 0.986, 1.817], [2.208, 6.251, 7.388], [3.642, 5.633, 4.142], [5.759, 9.483, 9.495], [9.885, 5.006, 0.352], [0.497, 7.194, 1.632], [0.029, 9.656, 0.747], [2.174, 0.429, 9.689], [4.071, 2.774, 3.845], [6.71, 0.986, 0.364], [9.484, 8.009, 4.552], [3.184, 6.834, 2.112], [6.344, 7.283, 8.511], [8.38, 1.261, 8.252], [6.989, 4.18, 4.528], [2.949, 3.286, 8.409], [10.065, 5.594, 6.145], [7.689, 6.092, 6.459], [6.032, 5.531, 2.16], [8.499, 9.591, 9.251], [0.3, 2.576, 9.832], [5.141, 9.243, 1.826], [3.126, 8.121, 8.638], [3.988, 10.219, 4.291], [6.953, 2.021, 3.401], [1.79, 3.864, 5.709], [0.182, 1.375, 2.111], [7.01, 5.272, 0.002], [6.707, 9.569, 4.24], [8.459, 6.146, 2.488]]}}, "run_times": ["melt and quench on the learned potential PET-MAD-S 1.6 (with VASP's single points, to correct its pressure), 6 runs (96 to 101 atoms): 4,574 to 8,436 s each on 4 vCPUs (AMD EPYC).", "r²SCAN+rVV10 relaxation in VASP, 6 runs (96 to 101 atoms): 129 to 412 s each on 16 vCPUs (AMD EPYC).", "r²SCAN response to a field in VASP, 4 runs (96 to 101 atoms): 693 to 919 s each on 16 vCPUs (AMD EPYC, Intel Xeon).", "r²SCAN+rVV10 force constants in VASP, 4 runs (96 to 101 atoms): 460 to 746 s each on 16 vCPUs (AMD EPYC).", "r²SCAN+rVV10 elastic constants in VASP, 6 runs (96 to 101 atoms): 536 to 1,148 s each on 16 vCPUs (AMD EPYC, Intel Xeon).", "HSE06 levels in VASP, 4 runs (96 to 101 atoms): 107 to 269 s each on 16 vCPUs (AMD EPYC).", "r²SCAN optical spectrum in VASP, 4 runs (96 to 101 atoms): 313 to 929 s each on 16 vCPUs (AMD EPYC, Intel Xeon)."]}